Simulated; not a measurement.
{"formula": "YVO4", "space_group": "I4_1/amd", "property": "an insulator's quasiparticle gap, with spin–orbit coupling", "method": {"name": "G₀W₀ with spin–orbit coupling, starting from the crystal as relaxed in r²SCAN", "program": "dft", "run_in": "G₀W₀ with spin–orbit coupling", "as_run": ["G₀W₀ from r²SCAN, by the DFT code, on the structure that r²SCAN relaxed in the DFT code, with the screening's full dependence on frequency and without phonons. Each band edge is then moved as spin–orbit coupling moves it in r²SCAN."], "by_quantity": ["band gap, least direct gap: G₀W₀ from r²SCAN, plus r²SCAN's shift by spin–orbit coupling"], "in_general": "One step of many-body perturbation theory corrects the band edges, usually r²SCAN's. With elements beyond Ni, each then moves as spin–orbit coupling moves it in r²SCAN. Excitons and phonons are left out. On 23 heavy-atom crystals it missed measured gaps by 0.2 eV on average and 0.9 at worst, mostly too wide. Beyond those, CsF's was 0.8 too narrow. Those tests extrapolated the basis, where this calculation takes the DFT code's correction for it, and their errors needn't hold where compact d or f levels form a band edge. The DFT code calculates the quasiparticle levels, and r²SCAN's with and without the coupling. Our own scripts extrapolate the first in k-points, apply the DFT code's correction for the incomplete basis, interpolate them onto the crystal's denser bands, and add the coupling's effect.", "caveats": ["No parameter was fitted to measurement, but r²SCAN is G₀W₀'s usual start here because it came nearest to measured gaps in tests, which may have included this crystal."]}, "notes": ["G₀W₀ from r²SCAN, by the DFT code, on the structure that r²SCAN relaxed in the DFT code, with the screening's full dependence on frequency and without phonons. Each band edge is then moved as spin–orbit coupling moves it in r²SCAN."], "caution": "Some of these results are doubtful; see the notes after them.", "structure": {"origin_choice": 2, "cell": {"a": 7.129, "c": 6.284}, "sites": [["Y", "4a", 0, 0.75, 0.125], ["V", "4b", 0, 0.25, 0.375], ["O", "16h", 0, 0.066, 0.2014]], "relaxed_in": "r²SCAN", "starting_structure": "a measured one from the Crystallography Open Database"}, "values": {"band_gap_by_G₀W₀_plus_r²SCAN's_shift_by_spin–orbit_coupling_in_eV": 4.97, "least_direct_gap_by_G₀W₀_plus_r²SCAN's_shift_by_spin–orbit_coupling_in_eV": 4.97, "excess_of_the_least_direct_gap_over_the_band_gap_by_G₀W₀_plus_r²SCAN's_shift_by_spin–orbit_coupling_in_eV": 0}, "notes_on_the_results": {"notes": ["Band gap in G₀W₀, with spin–orbit coupling: 4.97 eV, direct, at Γ. Other k-points, in another valley or along a flat band, lie so near an edge in energy that whether the gap is direct is too close to tell. Without the coupling the band gap is 4.97 eV. The steps and the error that follow are of that gap.", "In r²SCAN, G₀W₀'s two edge states lie 3.34 eV apart. With bare exact exchange in place of r²SCAN's exchange and correlation they would lie 15.3 eV apart, so screening takes back 10.3 eV. The quasiparticles' weights Z are 0.75 at the top and 0.76 at the bottom.", "Convergence: 64 k-points, with the screening and the empty bands cut off at 100 eV, give an unconverged 5.21 eV between the final edge states. Extrapolating the mesh, from 32 and 64 points, changes that by 0.00 eV. The DFT code's own correction for the incomplete basis, taken from two further runs on that finer mesh, one without it and one with it and with the program's own choice of bands and screening cutoff, changes those states' separation by −0.23 eV. The numerical error is about ±0.25 eV, mostly from the basis. That error's share from the basis isn't measured for this crystal, but is taken as 40% of the correction, and at least 0.25 eV.", "The compact d levels of V converge very slowly with the basis in GW, so where they form a band edge, the gap rests on the DFT code's correction for that basis, and may be off by a few tenths of an eV. But its accuracy isn't established for V, where the error may be larger."], "on_the_method": {"caveats": ["The compact d levels of V converge very slowly with the basis in GW, so where they form a band edge, the gap rests on the DFT code's correction for that basis, and may be off by a few tenths of an eV. But its accuracy isn't established for V, where the error may be larger.", "The numerical error is about ±0.25 eV, mostly from the basis. That error's share from the basis isn't measured for this crystal, but is taken as 40% of the correction, and at least 0.25 eV."], "uncertainty_of_the_calculation": {"band gap": "0.25 eV"}}}, "run_times": {"this_calculation": ["G₀W₀@r²SCAN quasiparticle energies with their ground state (12 atoms, 32 k-points, 411 bands, 100 eV screening cutoff): 3.0 min on 4 vCPUs (AMD EPYC).", "G₀W₀@r²SCAN quasiparticle energies with their ground state (12 atoms, 4×4×4 k-mesh, 411 bands, 100 eV screening cutoff): 2.9 min on 16 vCPUs (AMD EPYC).", "G₀W₀@r²SCAN quasiparticle energies without the basis correction, with their ground state (12 atoms, 4×4×4 k-mesh, 411 bands, 100 eV screening cutoff): 42 s on 4 vCPUs (Intel Xeon).", "G₀W₀@r²SCAN quasiparticle energies with the basis correction, with their ground state (12 atoms, 4×4×4 k-mesh, 300 bands, 100 eV screening cutoff): 43 s on 4 vCPUs (Intel Xeon).", "r²SCAN single point with band energies, 2 runs (12 atoms, 4×4×4 k-mesh): 3 s (bands at 1 k-point) and 4 s (bands at 10 k-points) on 4 vCPUs (AMD EPYC).", "r²SCAN+SOC single point with band energies (12 atoms, 4×4×4 k-mesh, with a search for the band edges over many further k-points): 26 s on 16 vCPUs (AMD EPYC).", "Together these used 72 vCPU-minutes."]}}